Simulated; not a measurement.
{"formula": "Ti3Al4C6", "space_group": "R-3m", "property": "surface energy and work function", "of": {"face": "(1 0 -1 4)", "termination": "half a plane of Ti, with Al at 0.16 Å and 2 C at 0.61 Å beneath it as cut"}, "method": {"name": "r²SCAN on a slab", "program": "dft", "known_error": "In our r²SCAN tests, work functions were 0.2 eV too low on average and up to 0.7 (37 faces of 16 crystals), and five elements' mean surface energies within 21% of measurement; compounds' are untested."}, "notes": ["The surface stress is rough: in our test on one face of a metal, it went from 0.8 to 1.9 N/m with the mesh and the thickness.", "The cut leaves half of one plane on each side, and a face that ends in a whole plane can have very different values.", "The cut breaks 13.5 Ti–C (2.21 to 2.25 Å) and 7.7 Al–C (1.89 to 2.07 Å) bonds per nm², for the two new faces together.", "The slab is bare and stoichiometric. A learned potential (PET-OMat) chose its cut and starting positions, from which r²SCAN relaxed it. A reconstruction may have been missed, and no other thickness was tried."], "values": {"surface_energy_J_per_m2": 1.92, "work_function_eV": 4.05, "tensile_surface_stress_averaged_over_directions_N_per_m": 0.7, "outer_atoms_move_out_from_slab_middle_A": {"Ti": -0.46}}, "structure": {"cell": {"a": 3.214, "c": 47.064}, "sites": [["Ti", "3a", 0, 0, 0], ["Ti", "6c", 0, 0, 0.385], ["Al", "6c", 0, 0, 0.1469], ["Al", "6c", 0, 0, 0.2351], ["C", "6c", 0, 0, 0.0789], ["C", "6c", 0, 0, 0.1939], ["C", "6c", 0, 0, 0.3073]], "relaxed_in": "r²SCAN", "starting_structure": "a guess, made by putting other elements into another crystal's structure, and relaxing or resizing it with learned potentials", "slab": {"atoms": 104, "thickness_A": 10.8, "surface_cell": {"a": 6.43, "b": 16.12, "gamma": 90.0}}}, "ground_state": {"method": "r²SCAN", "program": "dft", "energy_above_hull_meV_per_atom": 75, "magnetic_order": "none"}, "run_times": {"this_property": ["The learned potential PET-OMat, first guess at the structure, which DFT may not use (13 atoms): 9 s on 4 vCPUs (Intel Xeon).", "The learned potential PET-OMat, screening and relaxations of candidate slabs, 3 runs (at most 112 atoms): from 84 s (1 face) to 4.0 min (15 faces) on 16 vCPUs, summing to 6.9 min.", "r²SCAN relaxation in a fixed cell, 3 runs (cell with vacuum): from 5 s (13 atoms, 144 k-points, 4 steps) to 89 s (104 atoms, 18 k-points, 6 steps) on 16 vCPUs (Intel Xeon), summing to 2.3 min.", "r²SCAN single point (13 atoms, 289 k-points, cell with vacuum): 15 s on 4 vCPUs (Intel Xeon).", "r²SCAN single point, 5 runs: from 16 s (13 atoms, 1,445 k-points) to 1.9 min (104 atoms, 36 k-points, cell with vacuum) on 16 vCPUs (Intel Xeon), summing to 4.6 min.", "Together these used 3.7 vCPU-hours.", "These runs were for 3 cuts of its faces together."]}}